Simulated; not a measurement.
{"formula": "Ti6C2O", "space_group": "P4_2/mnm", "property": "optical response and colour of a metal", "method": {"name": "r²SCAN", "program": "dft", "known_error": "In our tests on 21 metals, its reflectance near 633 nm missed the measured one by 4 percentage points in the median, but by 19 to 28 in copper, TiN and AuAl₂, and in an earlier test by 38 in VN."}, "notes": ["The spectrum is that of independent particles, without local fields or spin–orbit coupling. The free electrons' damping isn't calculated, but taken as 0.1 eV. The transitions between bands are smeared by 0.1 eV, and their lifetimes, which would smooth peaks and dips, are left out.", "A reflectance is a flat surface's at normal incidence, and the colour is that of its mirror reflection in daylight. They and ε are means over polarisations. The film is free-standing and has that mean ε, and the sunlight is AM1.5G. The sphere is far smaller than the wavelength, and a value for a range is a mean over photon energy.", "The lowest plasmon is taken as the first energy at which ε₁ rises through zero with an ε₂ under 2, or under 5 if that zero is sharp. The strongest peak of energy loss can lie far higher. Over 8 eV ε₁ often grazes zero, so the plasmon can be many eV wide, and another zero could have counted. Its energy hasn't been tested against measurement."], "values": {"unscreened_plasma_energy_of_free_electrons_eV": 3.09, "least_unscreened_plasma_energy_over_polarisations_eV": 2.78, "polarisation_of_plasmon_and_onset": "along c", "lowest_plasmon_eV": 15.27, "interband_onset_eV": null, "reflectance_percent": {"450 nm": 47, "550 nm": 47, "633 nm": 47, "650 nm": 47}, "permittivity_at_633_nm": {"ε1": 4.3, "ε2": 17}, "interband_ε2": {"0.5 eV": 35, "0.75 eV": 25, "1 eV": 25, "1.25 eV": 22, "1.5 eV": 20, "2 eV": 16, "3 eV": 14, "5 eV": 8.2}, "colour_CIELAB": {"L*": 74, "a*": 0, "b*": 0, "C*": 0}, "sunlight_absorbed_by_an_opaque_piece_percent": 49, "daylight_through_a_10_nm_film_percent": 27, "width_of_hyperbolic_range_eV": 0.0, "absorption_of_a_small_sphere_in_water_um2_per_um3": {"400 to 700 nm": 14, "700 to 1350 nm": 6.2}, "mean_interband_ε2_from_800_to_2500_nm": 24}, "structure": {"cell": {"a": 4.987, "c": 9.24}, "sites": [["Ti", "4f", 0.2987, 0.2987, 0], ["Ti", "8j", 0.296, 0.296, 0.3355], ["C", "4e", 0, 0, 0.3311], ["O", "2a", 0, 0, 0]], "relaxed_in": "r²SCAN", "starting_structure": "a calculated one from the Open Quantum Materials Database"}, "ground_state": {"method": "r²SCAN", "program": "dft", "energy_above_hull_meV_per_atom": null, "magnetic_order": "none"}, "notes_on_the_results": {"notes": ["The DFT code found the electrons' ground state again for the spectrum, with its own PAW datasets, at the structure that an earlier build had relaxed. The spectrum's ε₁ includes, at each photon energy, the part from the empty bands above those that are summed, and from the atoms' cores where their datasets allow that.", "The free electrons' plasma energy is 3.09 eV (2.8 across c and 3.6 along c). The plasmon is given for light polarised along c, where the crystal conducts best. That polarisation's ε₁ first rises through zero at 1.40 eV, but with an ε₂ of 15 that is too damped to count as a plasmon. The lowest zero that is sharp, or has little loss, is the plasmon at 15.27 eV.", "For light polarised along c, the ε₂ of the transitions between bands is already over 1 at 0.3 eV, the lowest energy that is looked at, so no onset is given. A clear window, in which it stays under 1 just above the plasmon, is looked for only where the plasmon lies under 5 eV.", "At 633 nm, depending on the polarisation, it reflects 48% across c and 44% along c, a contrast of 4 points.", "The absorption of a small sphere of it in water has no strong, clear peak between 0.5 and 5 eV, but rises to 54 μm² per μm³ by 5 eV. The sphere's plasmon needs ε₁ near −3.5 and a small ε₂.", "From 0.60 eV to 1.39 eV, ε₁ is negative for one polarisation and positive for another, and that is the widest of several such stretches. But to count as hyperbolic it has to be larger in size than ε₂ in both, and no such range is 0.05 eV wide. Within that stretch it comes nearest at 0.88 eV, where ε is 12 + 29i across c and −14 + 20i along c.", "ε₁ only grazes zero at the plasmon of 15.27 eV, so a small change in ε₁ would remove that crossing. At energies just above the plasmon it stays under 0.02, and it turns negative again at 15.41 eV. Its widest positive stretch after that is from 16.00 eV to the spectrum's end, at 24.00 eV."]}, "run_times": {"this_property": ["r²SCAN single point with independent-particle optics (18 atoms, 294 k-points, 135 empty bands, k·p interpolation between 147 of the k-points): 77 s on 16 vCPUs (Intel Xeon)."]}}